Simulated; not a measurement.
{"material": "amorphous Ta₇₀Ti₃₀ oxide", "family": "amorphous high-κ oxides", "design": {"base": "Ta", "second": "Ti", "second_percent": 30, "third": null, "third_percent": 0, "fourth": null, "fourth_percent": 0, "nitrogen": 0}, "nominal_atomic_percent": {"O": 70.15, "Ta": 20.9, "Ti": 8.96}, "method": "One cell of this glass, which learned potentials quenched from the melt and DFT then relaxed. One cell's values scatter about the glass's. Springs kept the hot anions from pairing. So fast a quench leaves more disorder than a real glass has, and the composition may really crystallise or unmix. VASP then calculated the cells in r²SCAN+rVV10 at one k-point, without spin. A learned potential proposes how the ions follow a strain or a field, and directions in which it slides are pinned. That can leave one cell's modulus a fifth too high. The moduli are Voigt's averages, an upper bound. Neighbours are counted within 1.32 times the cation's usual distance to its three nearest anions, and their means are over the cations. The mean bond length averages each kind of bond's median. The formation energy is from the elements' crystals and molecules, with no correction. The electrons' responses are plain r²SCAN's. The spectrum is of independent electrons on a finer mesh, with the empty bands raised by HSE06's shift. Tauc's line is fitted where α is 30,000 to 200,000 per cm, and no gap is given where it ends well below the cells' lowest transitions. The index is at 633 nm, from ε∞ in a finite field, with that spectrum's dispersion.", "check_against_measurements": {"summary": "Against measurements on dense films and bulk glasses of oxides and oxynitrides, this method's mean error, and its root-mean-square error in a change, were: density 1% low and 5% (45 cases); Young's modulus 18% low and 21% (29 cases); index 1% high and 3% (34 cases); dielectric constant κ 3% low and 37% (76 cases); Tauc gap 13% low and 23% (31 cases, and 1 with no value). Over amorphous materials of all sorts, they were 1% high and 2% for 50 bond lengths, and 1% high and 13% for 53 coordination numbers. No formation energy or thermal conductivity was compared.", "properties": {"density": {"bar": "met", "least_change_taken_as_resolved": "12%"}, "Young's modulus": {"bar": "missed, with an error in a change of 21% (23% among films), against a bar of 11% and 64% for predicting no change", "least_change_taken_as_resolved": "26%"}, "refractive index": {"bar": "missed, with an error in a change of 4.1% among films, against a bar of 3.5% and 19% for predicting no change", "least_change_taken_as_resolved": "7%"}, "dielectric constant κ": {"bar": "missed, with an error in a change of 37% (45% among films), against a bar of 15% and 90% for predicting no change", "least_change_taken_as_resolved": "57%"}, "Tauc gap": {"bar": "missed, with an error in a change of 23%, against a bar of 9% and 39% for predicting no change", "least_change_taken_as_resolved": "26%"}, "mean bond length": {"bar": "missed, with an error in a change of 2.7% among films, against a bar of 2% and 22% for predicting no change", "least_change_taken_as_resolved": "4%"}, "mean coordination number": {"bar": "missed, with an error in a change of 13% (15% among films), against a bar of 10% and 69% for predicting no change", "least_change_taken_as_resolved": "17%"}}}, "atoms_in_the_cell": {"O": 68, "Ta": 20, "Ti": 9}, "density_g_per_cm3": 7.049, "youngs_modulus_gpa": 117.931, "mean_coordination": 6.0, "mean_bond_length_angstrom": 1.98, "formation_energy_ev_per_atom": -3.11, "static_dielectric_constant": 23.283, "refractive_index": 2.256, "tauc_gap_ev": 4.186, "bulk_modulus_gpa": 89.039, "shear_modulus_gpa": 46.094, "electronic_dielectric_constant": 4.85, "hse06_gap_between_levels_at_gamma_ev": 4.289, "failures": [], "structure_from_the_learned_potential": {"cubic_cell_side_angstrom": 10.688, "positions_angstrom": {"O": [[9.481, 5.234, 0.603], [8.381, 3.573, 9.156], [6.098, 5.567, 2.175], [3.048, 2.017, 0.402], [4.084, 10.592, 0.125], [9.3, 0.882, 2.466], [3.102, 8.708, 8.894], [0.152, 1.048, 6.252], [4.027, 5.354, 4.976], [0.178, 3.379, 7.537], [6.823, 8.284, 6.974], [10.489, 8.516, 9.849], [6.868, 0.299, 2.268], [1.36, 6.29, 10.005], [10.211, 5.238, 8.916], [5.155, 1.499, 4.845], [7.456, 8.857, 3.5], [3.043, 4.786, 0.768], [3.284, 8.135, 6.089], [1.246, 6.844, 7.432], [5.586, 8.424, 1.24], [2.863, 10.638, 6.877], [0.048, 3.035, 4.398], [4.999, 0.186, 8.439], [8.617, 10.013, 0.227], [1.882, 1.59, 2.415], [6.491, 4.132, 4.457], [2.177, 4.293, 6.586], [5.113, 6.446, 7.139], [5.507, 7.458, 4.204], [5.1, 3.434, 10.145], [3.24, 6.784, 2.636], [5.941, 5.915, 9.741], [10.56, 3.059, 1.618], [2.585, 8.804, 1.001], [9.823, 10.096, 4.433], [9.826, 7.1, 4.02], [8.225, 7.048, 1.877], [1.487, 6.318, 4.759], [0.194, 7.32, 1.312], [9.376, 8.162, 6.652], [3.835, 6.934, 10.659], [1.104, 5.266, 2.222], [5.024, 3.332, 6.584], [7.832, 1.925, 4.127], [8.294, 2.981, 6.379], [9.969, 5.396, 6.22], [6.377, 1.368, 7.023], [5.19, 2.749, 2.503], [0.949, 0.103, 0.202], [2.806, 3.65, 3.166], [8.809, 4.526, 3.145], [2.792, 1.975, 5.354], [8.42, 7.129, 9.461], [7.887, 10.454, 5.837], [3.746, 0.171, 2.772], [1.014, 3.562, 10.206], [7.575, 5.561, 7.359], [6.415, 1.197, 10.286], [0.835, 8.92, 5.81], [0.444, 10.043, 8.042], [3.562, 2.114, 8.27], [5.976, 8.712, 9.211], [3.29, 5.062, 8.595], [8.586, 10.374, 8.191], [9.481, 1.587, 10.322], [7.946, 2.9, 1.462], [5.259, 9.923, 6.162]], "Ta": [[5.108, 7.959, 5.931], [7.803, 0.968, 0.829], [2.077, 9.048, 7.332], [6.894, 6.907, 8.508], [10.152, 10.343, 9.817], [2.123, 6.82, 1.072], [1.809, 3.331, 1.407], [1.006, 2.633, 5.93], [9.808, 9.999, 6.387], [6.726, 10.211, 7.605], [4.39, 8.74, 10.33], [4.35, 1.201, 6.723], [8.102, 10.582, 3.826], [9.813, 3.537, 10.427], [4.543, 1.67, 9.846], [9.727, 6.074, 2.462], [6.483, 7.482, 2.517], [3.795, 1.882, 3.486], [0.001, 7.036, 5.731], [8.962, 4.294, 7.482]], "Ti": [[10.177, 6.78, 10.18], [4.042, 4.817, 6.681], [2.515, 0.115, 1.242], [1.361, 5.157, 8.204], [2.686, 5.506, 3.756], [4.316, 5.086, 10.101], [6.721, 2.681, 5.49], [6.636, 3.923, 2.657], [9.401, 2.647, 3.082]]}}, "structure_relaxed_by_dft": {"cubic_cell_side_angstrom": 10.657, "positions_angstrom": {"O": [[9.475, 5.233, 0.62], [8.32, 3.548, 9.147], [6.084, 5.535, 2.129], [3.05, 2.026, 0.426], [4.054, 10.567, 0.117], [9.266, 0.885, 2.442], [3.111, 8.669, 8.849], [0.149, 1.045, 6.215], [4.031, 5.458, 5.035], [0.179, 3.353, 7.55], [6.804, 8.244, 6.912], [10.514, 8.484, 9.804], [6.824, 0.319, 2.251], [1.342, 6.242, 9.994], [10.147, 5.209, 8.901], [5.155, 1.478, 4.828], [7.462, 8.833, 3.456], [3.042, 4.791, 0.798], [3.25, 8.097, 6.05], [1.227, 6.819, 7.432], [5.605, 8.406, 1.19], [2.836, 10.599, 6.849], [0.062, 3.04, 4.383], [4.948, 0.168, 8.421], [8.607, 9.958, 0.218], [1.882, 1.605, 2.441], [6.457, 4.134, 4.443], [2.175, 4.284, 6.583], [5.087, 6.455, 7.184], [5.527, 7.422, 4.157], [5.102, 3.427, 10.123], [3.238, 6.76, 2.645], [5.941, 5.935, 9.744], [10.538, 3.035, 1.616], [2.598, 8.775, 0.994], [9.784, 10.064, 4.408], [9.734, 7.085, 4.04], [8.233, 7.014, 1.845], [1.446, 6.267, 4.731], [0.195, 7.332, 1.335], [9.324, 8.135, 6.65], [3.815, 6.923, 10.629], [1.079, 5.244, 2.218], [5.005, 3.344, 6.534], [7.8, 1.963, 4.08], [8.276, 2.924, 6.359], [9.935, 5.36, 6.223], [6.323, 1.372, 7.025], [5.196, 2.729, 2.474], [0.976, 0.11, 0.186], [2.829, 3.655, 3.177], [8.773, 4.506, 3.137], [2.797, 1.976, 5.341], [8.418, 7.11, 9.401], [7.829, 10.443, 5.802], [3.745, 0.151, 2.766], [1.008, 3.563, 10.183], [7.523, 5.51, 7.323], [6.407, 1.164, 10.228], [0.813, 8.886, 5.777], [0.434, 10.019, 8.007], [3.547, 2.133, 8.243], [5.996, 8.719, 9.149], [3.287, 5.042, 8.611], [8.553, 10.352, 8.146], [9.481, 1.565, 10.263], [7.956, 2.899, 1.396], [5.223, 9.871, 6.143]], "Ta": [[5.081, 7.907, 5.886], [7.794, 0.953, 0.812], [2.059, 8.994, 7.305], [6.871, 6.89, 8.461], [10.137, 10.324, 9.775], [2.121, 6.814, 1.074], [1.806, 3.33, 1.404], [1.008, 2.634, 5.928], [9.756, 9.972, 6.364], [6.678, 10.155, 7.589], [4.393, 8.722, 10.289], [4.318, 1.185, 6.7], [8.062, 10.565, 3.807], [9.756, 3.536, 10.412], [4.531, 1.664, 9.813], [9.745, 6.053, 2.48], [6.494, 7.452, 2.479], [3.796, 1.877, 3.469], [10.645, 7.01, 5.725], [8.918, 4.255, 7.466]], "Ti": [[10.132, 6.778, 10.159], [4.022, 4.819, 6.718], [2.511, 0.123, 1.259], [1.336, 5.129, 8.225], [2.717, 5.492, 3.78], [4.332, 5.079, 10.112], [6.685, 2.671, 5.487], [6.637, 3.907, 2.65], [9.385, 2.651, 3.082]]}}, "run_times": ["melt and quench on the learned potential PET-MAD-S 1.6, 6 runs (97 to 104 atoms): 3,401 to 8,695 s each on 4 vCPUs (AMD EPYC, Intel Xeon).", "r²SCAN+rVV10 relaxation in VASP, 6 runs (97 to 104 atoms): 740 to 1,775 s each on 16 vCPUs (AMD EPYC, Intel Xeon).", "r²SCAN response to a field in VASP, 4 runs (97 to 104 atoms): 1,808 to 2,988 s each on 16 vCPUs (AMD EPYC).", "r²SCAN response to a field in VASP (again, by damped steps, as the Born charges had missed their sum rule) (97 atoms): 1,974 s on 16 vCPUs (Intel Xeon).", "r²SCAN+rVV10 force constants in VASP, 4 runs (97 to 104 atoms): 536 to 930 s each on 16 vCPUs (AMD EPYC, Intel Xeon).", "r²SCAN+rVV10 elastic constants in VASP, 6 runs (97 to 104 atoms): 942 to 1,780 s each on 16 vCPUs (AMD EPYC, Intel Xeon).", "HSE06 levels in VASP, 4 runs (97 to 104 atoms): 208 to 321 s each on 16 vCPUs (AMD EPYC, Intel Xeon).", "r²SCAN optical spectrum in VASP, 4 runs (97 to 104 atoms): 581 to 974 s each on 16 vCPUs (AMD EPYC, Intel Xeon)."]}